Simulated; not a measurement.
{"formula": "CaPr2B10O19", "space_group": "C2", "property": "Bader charges", "method": {"name": "r²SCAN, with Bader's analysis of the density", "program": "our DFT code", "known_error": "In our tests on ten compounds of lanthanides with 4f in the core, our DFT code's charge on the lanthanide was 0.03 to 0.08 e higher than VASP's, and no other element's differed by more."}, "notes": ["Sites are numbered by element in the order of the structure's list, and are given only where an element's atoms differ by 0.05 e or more.", "A Bader charge is not an oxidation state: in a salt it's usually smaller, and in an alloy it also counts how the atoms share the space.", "Our own script averages the atoms' charges, and gives any maximum of the density on a bond between two like atoms of a non-metal or metalloid to those atoms.", "The remaining notes are on the crystal's structure and ground state.", "Pr is calculated as trivalent, with its 4f electrons held in the core, so their moment and levels are left out. Its PAW file is pslibrary's, regenerated with an added f projector that was set by agreement with VASP.", "Pr's filled 4f level can really lie above the anions' bands, and narrow the gap greatly.", "The gap in r²SCAN is usually too narrow, unless a real 4f level lies inside it."], "values": {"mean_charges_e": {"Ca": 1.66, "Pr": 2.35, "B": 2.43, "O": -1.61}, "charges_of_unlike_sites_e": {"O1": -1.61, "O2": -1.62, "O3": -1.61, "O4": -1.63, "O5": -1.62, "O6": -1.64, "O7": -1.63, "O8": -1.61, "O9": -1.56, "O10": -1.62}, "mean_basin_volumes_Å3": {"Ca": 11.8, "Pr": 16.8, "B": 1.3, "O": 13.9}}, "structure": {"cell": {"a": 10.972, "b": 6.545, "c": 9.095, "beta": 91.59}, "sites": [["Ca", "2a", 0, -0.006, 0], ["Pr", "4c", 0.1602, 0.1762, 0.6412], ["B", "4c", 0.0404, 0.5019, 0.3406], ["B", "4c", 0.0688, 0.8711, 0.3744], ["B", "4c", 0.1132, 0.7394, 0.7706], ["B", "4c", 0.1748, 0.192, 0.2938], ["B", "4c", 0.2323, 0.2004, 0.0291], ["O", "2b", 0, 0.9447, 0.5], ["O", "4c", 0.0136, 0.8883, 0.754], ["O", "4c", 0.0713, 0.532, 0.7214], ["O", "4c", 0.0725, 0.3019, 0.3706], ["O", "4c", 0.1138, 0.6568, 0.3881], ["O", "4c", 0.1455, 0.179, 0.1379], ["O", "4c", 0.1476, 0.7329, 0.9272], ["O", "4c", 0.1806, 0.9914, 0.3663], ["O", "4c", 0.1922, 0.1798, 0.8898], ["O", "4c", 0.2141, 0.8062, 0.6802]], "relaxed_in": "r²SCAN", "starting_structure": "a calculated one from the Open Quantum Materials Database"}, "ground_state": {"method": "r²SCAN", "program": "our DFT code", "energy_above_hull_meV_per_atom": 0, "magnetic_order_without_4f_moments": "none"}, "run_times": {"this_property": ["Our DFT code, r²SCAN single point with Bader charges (32 atoms, 120 k-points): 47 s on 16 vCPUs (Intel Xeon)."]}}